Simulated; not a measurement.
{"formula": "Ba3GeCl2", "space_group": "Immm", "property": "electric field gradients and quadrupole couplings", "method": {"name": "r²SCAN+rVV10", "program": "dft", "known_error": "In our tests on 74 crystals, 83 quadrupole couplings of various elements lay typically 10% from the measured ones, and within 25% four times in five, though small ones can be far off."}, "notes": ["The gradients are for atoms at rest. Vzz is the tensor's principal value of largest size. A coupling is the size of eQVzz/h, for the isotope's tabulated quadrupole moment Q (Stone, IAEA, INDC(NDS)-0833, 2021). A site's number counts its element's sites in the structure's order."], "caution": "Some of these results are doubtful; see the notes after them.", "structure": {"cell": {"a": 4.78, "b": 6.523, "c": 13.652}, "sites": [["Ba", "2a", 0, 0, 0], ["Ba", "4i", 0, 0, 0.3402], ["Ge", "2d", 0.5, 0, 0.5], ["Cl", "4j", 0.5, 0, 0.1656]], "relaxed_in": "r²SCAN+rVV10", "starting_structure": "a calculated one, made by putting other elements into a structure from the Materials Project or the Crystallography Open Database and relaxing it with the learned potential PET-OMat"}, "values": {"sites": {"Ba1": {"Vzz_1e21_V_per_m2": -21.9, "asymmetry": 0.14, "isotope": "137Ba", "quadrupole_coupling_size_MHz": 125, "highest_NQR_line_MHz": 62.8}, "Ba2": {"Vzz_1e21_V_per_m2": -8.21, "asymmetry": 0.85, "isotope": "137Ba", "quadrupole_coupling_size_MHz": 46.8, "highest_NQR_line_MHz": 26.1}, "Ge": {"Vzz_1e21_V_per_m2": -3.63, "asymmetry": 0.64, "isotope": "73Ge", "quadrupole_coupling_size_MHz": 17.2, "highest_NQR_line_MHz": 2.77}, "Cl": {"Vzz_1e21_V_per_m2": 0.92, "asymmetry": 0.52, "Vzz_axis": "along a", "isotope": "35Cl", "quadrupole_coupling_size_MHz": 1.81, "highest_NQR_line_MHz": 0.945}}}, "ground_state": {"method": "r²SCAN+rVV10", "program": "dft", "energy_above_hull_meV_per_atom": 21, "magnetic_order": "none"}, "notes_on_the_results": {"notes": ["By Löwdin's projections, Cl's p orbital along the axis of Vzz holds 1.81 electrons, and the two across it 1.82 each on average. These counts move charge from anions to cations, so they compare only between sites with like neighbours, and to about 0.03 electron. In our tests an imbalance of under 0.2 electron followed the gradient poorly.", "At Ba1, Ba2 and Ge, a coarser mesh of k-points may change the gradient by up to a quarter, or by 0.04 × 10²¹ V/m² where it is small.", "Where the asymmetry is near 1, Vzz's sign and axis say little."]}, "run_times": {"this_property": ["r²SCAN+rVV10 single point with electric field gradients, 2 runs (6 atoms): 19 s (2,000 k-points) and 20 s (1,024 k-points) on 16 vCPUs (Intel Xeon).", "r²SCAN+rVV10 single point (6 atoms, 432 k-points): 33 s on 4 vCPUs (Intel Xeon).", "Together these used 13 vCPU-minutes."]}}